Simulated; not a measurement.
{"formula": "Pd2Ag3Au", "space_group": "P-3m1", "property": "plasma frequency and Fermi velocity", "method": {"name": "r²SCAN", "program": "The DFT code and BoltzTraP2 26.3.1", "known_error": "In our tests on 28 metals, its plasma frequencies missed the measured ones by 13% in the median and were mostly too high, most of all in the magnets Fe and FeSn, at 1.7 and 2.6 times the measured."}, "notes": ["BoltzTraP2 interpolated the bands from 6569 irreducible k-points. The sums over the Fermi surface are at 300 K, without spin–orbit coupling. The plasma frequency is Drude's, unscreened. All electrons are taken to have one mean free path λ, which isn't calculated. Correlations that make electrons heavier are left out."], "caution": "The crystal's structure or ground state is in some doubt; see the notes after the results.", "structure": {"cell": {"a": 5.716, "c": 6.963}, "sites": [["Pd", "1a", 0, 0, 0], ["Pd", "3e", 0.5, 0, 0], ["Ag", "6i", 0.1668, 0.8332, 0.3296], ["Au", "2d", "1/3", "2/3", 0.674]], "relaxed_in": "r²SCAN", "starting_structure": "a calculated one from the Alexandria database"}, "values": {"plasma_frequency_eV": 5.86, "rms_fermi_velocity_1e5_m_per_s": 7.46, "resistivity_times_mean_free_path_1e-16_ohm_m2": 11.9, "lowest_plasma_frequency_eV": 5.75, "highest_plasma_frequency_eV": 5.92, "resistivity_times_mean_free_path_along_best_axis_1e-16_ohm_m2": 11.3, "resistivity_times_mean_free_path_along_worst_axis_1e-16_ohm_m2": 13.4}, "ground_state": {"method": "r²SCAN", "program": "dft", "energy_above_hull_meV_per_atom": 19, "magnetic_order": "none"}, "notes_on_the_results": {"notes": ["The plasma frequency is 5.92 eV in the ab plane and 5.75 along c, with a root mean square of 5.86. On their own k-mesh, these sums have 0.39 states per eV and atom at the Fermi level.", "The resistivity times λ is 11.3 × 10⁻¹⁶ Ω m² in the ab plane and 13.4 along c, with a harmonic mean of 11.9.", "The remaining notes are on the crystal's structure and ground state.", "Another structure of this formula, one from Alexandria in space group Cmmm, lies 14 meV per atom below the crystal."]}, "run_times": {"this_property": ["r²SCAN single point with band energies, 22 runs (12 atoms, 288 k-points): from 18 s (bands at 320 k-points) to 2.2 min (bands at 735 k-points) on 16 vCPUs, summing to 15 min.", "BoltzTraP2, band interpolation and Boltzmann transport, 5 runs (12 atoms, 7 bands): from 11 s (55 irreducible k-points) to 39 s (2,206 irreducible k-points) on 4 vCPUs (Intel Xeon), summing to 94 s.", "BoltzTraP2, band interpolation and Boltzmann transport (12 atoms, 7 bands, 6,569 irreducible k-points): 2.8 min on 32 vCPUs (Intel Xeon).", "Together these used 5.6 vCPU-hours."]}}